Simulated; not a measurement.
{"formula": "CuAl2O4", "space_group": "I4_1/amd", "property": "relaxed structure and ground state", "method": {"name": "r²SCAN+D3", "program": "dft", "in_general": "The crystal is relaxed with density functional theory in a plane-wave PAW code, using r²SCAN+D3, with spin. That is r²SCAN, a meta-GGA functional, with the D3(BJ) correction for dispersion forces. DFT starts from a learned potential's guess (PET-MAD or PET-OMat) where that lies near the starting structure, and from the starting structure too where the guess goes far. A few collinear magnetic orders are tried wherever a moment survives, and the relaxation keeps the starting symmetry unless such an order lowers it. All this is at 0 K, for perfectly ordered crystals, without zero-point energy, spin–orbit coupling or a Hubbard U. D3 adds an attraction between pairs of atoms, whose strength goes by their elements and their numbers of neighbours. It is used with Becke–Johnson damping and without its three-body term. D4 has one, but its pair terms differ too, since they depend on charges and have other fitted numbers. In the binding between layers, chains or molecules, that difference outweighed the triples in about half of 38 crystals that we compared. For some elements the pairs' strength can change abruptly with the number of neighbours, which put steps of up to 75 meV per atom in the energies of their measured crystals as we scaled the cells. Such steps turned up with Cr, Mn, Fe, Co, Ni, Ge, Mo, Tc, Ru, Pd, In, Sn, W, Re, Tl and Pb, though seldom with some of them.", "caveats": ["It is calculated as a normal spinel, with all the Cu on the tetrahedral sites. Real samples are partly inverted."]}, "caution": "Some of these results are doubtful; see the notes after them.", "structure": {"origin_choice": 2, "cell": {"a": 5.841, "c": 7.577}, "sites": [["Cu", "4a", 0, 0.75, 0.125], ["Al", "8d", 0, 0, 0.5], ["O", "16h", 0, 0.0382, 0.2523]], "relaxed_in": "r²SCAN+D3", "starting_structure": "a calculated one from the Materials Project", "before_relaxation": {"space_group": "Fd-3m", "origin_choice": 2, "cell": {"a": 8.062}, "sites": [["Cu", "8a", 0.125, 0.125, 0.125], ["Al", "16d", 0.5, 0.5, 0.5], ["O", "32e", 0.2645, 0.2645, 0.2645]]}}, "values": {"volume_Å3_per_atom": 9.23, "density_g_per_cm3": 4.66, "formation_energy_eV_per_atom": -2.543, "band_gap_eV": 0.48, "least_direct_gap_eV": 0.48, "magnetic_order": "antiferromagnetic", "net_spin_moment_μB_per_formula_unit": 0.0, "largest_atomic_spin_moment_μB": 0.69}, "notes_on_the_results": {"notes": ["Relaxed CuAl₂O₄: space group I4_1/amd, 14 atoms in the primitive cell, 9.23 Å³ per atom, 4.66 g/cm³", "The crystal began in space group Fd-3m with 14 atoms in the primitive cell, and lost some of that symmetry.", "Neighbours: Cu has 4 O at 1.94 Å [CuO₄ tetrahedron, angles 104 to 120°]. Al has 6 O (2 at 1.89 and 4 at 1.91 Å) [AlO₆ octahedron, angles 81 to 99°]. O has 3 Al (1 at 1.89 and 2 at 1.91 Å) and 1 Cu at 1.94 Å. The shortest Al–Al distance is 2.80 Å, Cu–Al 3.19 Å and Cu–Cu 3.48 Å.", "Formation energy: −2.543 eV per atom, from fcc Cu (space group Fm-3m), fcc Al (space group Fm-3m) and O₂ molecules.", "Magnetism: antiferromagnetic, with no net moment. Spins are opposed in 3/4 of the Cu–Cu pairs at 3.48 Å. The spins form (120) layers 1.3 Å apart, two up and two down. In the usual cubic axes of the undistorted crystal, they are (310) layers. The moments within atomic spheres, whose radii are about 0.4 of each atom's shortest bond and so grow with it, are Cu ±0.69, O ±0.05 μB.", "This is the lowest state found from 15 collinear starts. On the structure to which parallel spins first relaxed, rougher runs with fewer k-points give the states these energies in meV per Cu, by the share of Cu–Cu pairs that are opposed: this order (3/4 at 3.48 Å and 5/12 at 6.67 Å), −14.6; 1/4 at 3.48 Å and 3/4 at 6.67 Å, −1.3; parallel, 0; 3/4 at 3.48 Å and 1/4 at 6.67 Å, +1.0; all at 3.48 Å and all at 6.67 Å, +30. With each relaxed and with the full k-points, this state lies 1.9 meV per Cu below parallel spins. The list leaves out further states, from +10.2 up.", "The starting symmetry leaves electrons in a partly filled degenerate level, which this order's lower symmetry splits. Parallel spins weren't found with the same distortion, so the small difference between the two may hold more than a coupling of the spins, and isn't counted as one.", "Band gap (r²SCAN+D3): 0.48 eV, direct. That is in the zone of the magnetic cell, which is 4 times as large as the crystal's primitive cell and folds its bands."]}, "run_times": {"this_calculation": ["r²SCAN+D3 single point, 2 runs (14 atoms, spin-polarised): 6 s (5×5×5 k-mesh, light settings) and 16 s (4×4×4 k-mesh) on 4 vCPUs.", "r²SCAN+D3 relaxation, 7 runs (spin-polarised): from 4 s (14 atoms, 7×7×7 k-mesh, 5 steps) to 1.9 min (56 atoms, 180 k-points, 5 steps) on 16 vCPUs, summing to 5.6 min.", "r²SCAN+D3 single point, 13 runs (14 atoms): from 3 s (5×5×5 k-mesh, light settings) to 38 s (9×9×9 k-mesh, spin-polarised) on 4 vCPUs, summing to 2.2 min.", "r²SCAN+D3 single point, 9 runs (spin-polarised): from 4 s (28 atoms, 108 k-points, light settings) to 33 s (56 atoms, 64 k-points, light settings) on 16 vCPUs, summing to 2.6 min.", "r²SCAN+D3 single point with band energies, 2 runs (56 atoms, 80 k-points, spin-polarised): 19 s (bands at 4 k-points) and 75 s (bands at 70 k-points) on 16 vCPUs.", "s-dftd3, D3 dispersion energies at several volumes (56 atoms): 2 s on 4 vCPUs (AMD EPYC).", "Together these used 2.8 vCPU-hours."]}}